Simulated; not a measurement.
{"formula": "ScTaRh2Bi2", "space_group": "Pmn2_1", "property": "relaxed structure and formation energy", "method": {"name": "r²SCAN", "program": "dft", "known_error": "On compounds other than oxides and halides in our tests, it missed measured formation enthalpies by 0.06 eV per atom and volumes by 1.6% on average. Its competing phases and elements may have used any of our builds. Put on one zero, their energies agreed within 0.13 meV per atom in nine of ten, but about one magnetic run in fifty ended in another state."}, "notes": ["A learned potential took the relaxation's first steps, and DFT finished it. No distortion of lower symmetry was looked for, except any that an order of spins or orbitals brings, so the crystal may be unstable against one.", "The values with spin–orbit coupling rest on a further run, with no atom moved. All the others leave it out. In our tests on four compounds of Pb, formation energies lay 0.12 eV per atom below measured enthalpies on average without the coupling, and 0.03 below with it.", "The hull is built from a list of measured and predicted phases of these elements, in the same method. Most of those were relaxed by a learned potential and then loosely by DFT, which in a few left the potential's cell as it was.", "In our tests the cohesive energies of 22 transition metals missed by 0.4 eV per atom on average, and a compound carries its elements' errors in proportion.", "Without spin–orbit coupling, which lowers free atoms of Tl, Pb, Bi and Po, the cohesive energy is too high.", "A label such as Rh1 counts that element's sites, in the structure's order.", "Our list of phases has no other structure of this formula, so none was compared.", "With spin–orbit coupling a gap in r²SCAN is usually too narrow, so it needn't be nearer the real one than the gap without."], "caution": "Some of these results are doubtful; see the notes after them.", "values": {"formation_energy_eV_per_atom": -0.597, "energy_above_hull_meV_per_atom": 3, "cohesive_energy_eV_per_atom": 5.17, "band_gap_eV": 0.84, "gap_is_direct": false, "least_direct_gap_eV": 0.92, "density_g_per_cm3": 11.1, "volume_Å3_per_atom": 21.19, "magnetic_order": "none", "formation_energy_with_spin_orbit_eV_per_atom": -0.548, "band_gap_with_spin_orbit_eV": 0.72, "least_direct_gap_with_spin_orbit_eV": 0.9, "dimensions_of_bonding": 3, "is_polar": true, "nearest_neighbours_Å": {"Ta–Rh": 2.53, "Rh–Bi": 2.69, "Sc–Rh": 2.77}, "neighbours": {"Sc": "4 Rh (2 at 2.77, 1 at 2.84 and 1 at 2.98 Å) and 6 Bi at 3.13 to 3.19 Å", "Ta": "4 Rh (1 at 2.53, 1 at 2.66 and 2 at 2.71 Å) and 6 Bi at 3.12 to 3.22 Å", "Rh1": "3 Ta (1 at 2.66 and 2 at 2.71 Å), 4 Bi (1 at 2.69, 2 at 2.76 and 1 at 2.77 Å) and 1 Sc at 2.98 Å", "Rh2": "1 Ta at 2.53 Å, 4 Bi (1 at 2.72, 2 at 2.74 and 1 at 2.84 Å) and 3 Sc (2 at 2.77 and 1 at 2.84 Å)", "Bi1": "4 Rh (2 at 2.74, 1 at 2.77 and 1 at 2.84 Å), 4 Sc (2 at 3.13, 1 at 3.15 and 1 at 3.19 Å) and 2 Ta at 3.22 Å", "Bi2": "4 Rh (1 at 2.69, 1 at 2.72 and 2 at 2.76 Å), 4 Ta (1 at 3.12, 2 at 3.20 and 1 at 3.21 Å) and 2 Sc at 3.14 Å"}, "lowest_mixture_of_other_formulas": [{"formula": "TaRh2", "space_group": "I4_1/amd", "share_of_atoms": 0.5, "formation_energy_eV_per_atom": -0.633, "structure_is_from": "our own calculations"}, {"formula": "ScBi", "space_group": "P6_3/mmc", "share_of_atoms": 0.333, "formation_energy_eV_per_atom": -0.85, "structure_is_from": "our own calculations"}, {"formula": "Bi", "share_of_atoms": 0.167}], "energy_above_that_mixture_meV_per_atom": 3}, "structure": {"cell": {"a": 4.478, "b": 8.965, "c": 6.335}, "sites": [["Sc", "2a", 0, 0.1235, 0], ["Ta", "2a", 0, 0.6227, 0.0236], ["Rh", "2a", 0, 0.3892, 0.2827], ["Rh", "2a", 0, 0.8582, 0.2442], ["Bi", "2a", 0, 0.1204, 0.4971], ["Bi", "2a", 0, 0.6322, 0.5308]], "relaxed_in": "r²SCAN", "before_relaxation": {"source": "a calculated one from the Open Quantum Materials Database", "space_group": "Pmn2_1", "cell": {"a": 4.5, "b": 8.988, "c": 6.363}, "sites": [["Sc", "2a", 0, 0.1241, 0], ["Ta", "2a", 0, 0.6235, 0.0186], ["Rh", "2a", 0, 0.3881, 0.2779], ["Rh", "2a", 0, 0.86, 0.2429], ["Bi", "2a", 0, 0.1201, 0.4971], ["Bi", "2a", 0, 0.6318, 0.526]]}}, "notes_on_the_results": {"notes": ["The formation energy is relative to hcp Sc (ferromagnetic in r²SCAN, unlike the real metal; the moments lower that metal by about 40 meV per Sc atom), bcc Ta, fcc Rh and rhombohedral Bi.", "No moments survive from a start with parallel spins.", "The band gap is indirect, from Γ to a point near k = (0.44, 0, 0). The least direct gap lies at Γ. Here k is in the reciprocal axes of the conventional cell.", "Spin–orbit coupling changes the gap by at most a third, and on average narrows the direct gaps by under a third of the least one, so the bands are taken not to be inverted by it.", "Spin–orbit coupling narrows the gap in r²SCAN little, if at all. In our tests on such compounds of Pb, Bi or Po, that gap was typically 20 to 30% narrower than HSE06's, which may itself be too wide."]}, "run_times": {"relaxation_and_ground_state": ["The learned potential PET-MAD, first guess at the structure, which DFT may not use (12 atoms): 13 s on 4 vCPUs (AMD EPYC).", "r²SCAN single point, 4 runs (12 atoms): from 10 s (48 k-points) to 29 s (192 k-points) on 4 vCPUs (AMD EPYC), summing to 79 s.", "r²SCAN relaxation (12 atoms, 80 k-points, 6 steps): 13 s on 16 vCPUs (AMD EPYC).", "r²SCAN single point with band energies (12 atoms, 96 k-points, bands at 108 k-points): 22 s on 16 vCPUs (AMD EPYC).", "r²SCAN single point with band energies (12 atoms, 96 k-points, bands at 11 k-points): 19 s on 4 vCPUs (AMD EPYC).", "r²SCAN+SOC single point with band energies, 2 runs (12 atoms, 48 k-points): 19 s (bands at 13 k-points) and 19 s (with a search for the band edges over many further k-points) on 16 vCPUs (AMD EPYC).", "Together these used 27 vCPU-minutes."]}}